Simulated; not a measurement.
{"formula": "SrAu2Sb", "space_group": "Cmcm", "property": "plasma frequency and Fermi velocity", "method": {"name": "r²SCAN", "program": "The DFT code and BoltzTraP2 26.3.1", "known_error": "In our tests on 28 metals, its plasma frequencies missed the measured ones by 13% in the median and were mostly too high, most of all in the magnets Fe and FeSn, at 1.7 and 2.6 times the measured."}, "notes": ["BoltzTraP2 interpolated the bands from 3316 irreducible k-points. The sums over the Fermi surface are at 300 K, without spin–orbit coupling. The plasma frequency is Drude's, unscreened. All electrons are taken to have one mean free path λ, which isn't calculated. Correlations that make electrons heavier are left out."], "values": {"plasma_frequency_eV": 3.84, "rms_fermi_velocity_1e5_m_per_s": 5.58, "resistivity_times_mean_free_path_1e-16_ohm_m2": 19.7, "lowest_plasma_frequency_eV": 3.12, "highest_plasma_frequency_eV": 4.16, "resistivity_times_mean_free_path_along_best_axis_1e-16_ohm_m2": 16.3, "resistivity_times_mean_free_path_along_worst_axis_1e-16_ohm_m2": 29.6}, "structure": {"cell": {"a": 4.613, "b": 11.528, "c": 7.288}, "sites": [["Sr", "4c", 0, 0.0718, 0.25], ["Au", "8f", 0, 0.3826, 0.0558], ["Sb", "4c", 0, 0.782, 0.25]], "relaxed_in": "r²SCAN", "starting_structure": "a calculated one from the Alexandria database"}, "ground_state": {"method": "r²SCAN", "program": "dft", "energy_above_hull_meV_per_atom": 112, "magnetic_order": "none"}, "notes_on_the_results": {"notes": ["The plasma frequency is 4.16 eV along a, 4.16 along c and 3.12 along b, with a root mean square of 3.84. On their own k-mesh, these sums have 0.44 states per eV and atom at the Fermi level.", "The resistivity times λ is 16.3 × 10⁻¹⁶ Ω m² along a, 17.6 along c and 29.6 along b, with a harmonic mean of 19.7."]}, "run_times": {"this_property": ["r²SCAN single point with band energies (8 atoms, 240 k-points, bands at 83 k-points): 23 s on 4 vCPUs (AMD EPYC).", "r²SCAN single point with band energies, 10 runs (8 atoms, 240 k-points): from 14 s (bands at 192 k-points) to 28 s (bands at 1,106 k-points) on 16 vCPUs (AMD EPYC), summing to 3.6 min.", "BoltzTraP2, band interpolation and Boltzmann transport, 4 runs (8 atoms, 4 bands): from 5 s (83 irreducible k-points) to 10 s (1,225 irreducible k-points) on 4 vCPUs (Intel Xeon), summing to 27 s.", "BoltzTraP2, band interpolation and Boltzmann transport (8 atoms, 4 bands, 3,316 irreducible k-points): 42 s on 32 vCPUs (AMD EPYC).", "Together these used 83 vCPU-minutes."]}}